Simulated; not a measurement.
{"formula": "Ti7VN8", "space_group": "Fm-3m", "property": "magnetic ground state among collinear orders", "method": {"name": "r²SCAN", "program": "dft", "known_error": "On metals of V to Ni other than oxides and halides in our tests, it told rightly whether a magnet has a net moment or is an antiferromagnet in 82 of 96, made strong magnets' net moments 14% too large on average, and gave moments to 13 of 22 that have no magnetic order. Its competing phases and elements may have used one too. Put on one zero, their energies agreed within 0.13 meV per atom in nine of ten, but about one magnetic run in fifty ended in another state."}, "notes": ["The moments are spins alone, and a site's is that within a sphere whose radius is about 0.4 of its atom's shortest bond.", "A label such as Ti1 counts that element's sites, in the structure's order.", "Moments that are too large can reverse the polarisation's sign, as they do in iron.", "In our tests r²SCAN made most magnetic metals' net moments too large, a few by over half. A weak moment can be several times too large, and even a large one may not be real."], "caution": "Some of these results are doubtful; see the notes after them.", "values": {"magnetic_order": "ferrimagnetic", "kind_of_order_is_decided_in_this_method": true, "net_moment_μB_per_formula_unit": 1.14, "magnetisation_T": 0.088, "site_moments_μB": {"Ti1": -0.28, "Ti2": -0.03, "V": 1.44}, "spin_polarisation_at_fermi_level_percent": -17, "list_of_orders": [{"order": "parallel spins on V with Ti1 opposed", "energy_meV_per_magnetic_atom": 0}, {"order": "spins opposed in 1/4 of the V–V pairs at 5.98 Å", "energy_meV_per_magnetic_atom": 32}, {"order": "spins opposed in half of the V–V pairs at 5.98 Å", "energy_meV_per_magnetic_atom": 69}, {"order": "spins opposed in 2/3 of the V–V pairs at 5.98 Å", "energy_meV_per_magnetic_atom": 101}]}, "structure": {"cell": {"a": 8.452}, "sites": [["Ti", "4a", 0, 0, 0], ["Ti", "24d", 0, 0.25, 0.25], ["V", "4b", 0.5, 0.5, 0.5], ["N", "8c", 0.25, 0.25, 0.25], ["N", "24e", 0.249, 0, 0]], "relaxed_in": "r²SCAN", "starting_structure": "an ordered model of a disordered alloy, made by putting other elements into a structure from the Materials Project or the Crystallography Open Database and relaxing it with the learned potential PET-OMat"}, "ground_state": {"method": "r²SCAN", "program": "dft", "energy_above_hull_meV_per_atom": 5}, "notes_on_the_results": {"notes": ["By their coarse meshes of k-points, the list's energies can be several meV off.", "The polarisation is averaged over about 0.1 eV, and is negative since it favours the minority spin.", "The pairs that N bridges at over 140° are Ti–N–V at 4.23 Å (180°), all opposed.", "This is the lowest state found from nine collinear starts. The list's distances and energies, per V, are from rougher runs with fewer k-points, on the structure relaxed from parallel spins. With the two compared states relaxed and with the full k-points, the best other state of short period whose large spins aren't parallel lies 72 meV per V higher. An order that turns over less often, as with two layers up and two down, lies closer to parallel spins, at +36 meV per V with the full k-points, but isn't counted as the best other state. The list leaves out the state without moments, which lies at +322."]}}